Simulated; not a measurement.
{"formula": "YScCTe", "space_group": "P6_3mc", "property": "plasma frequency and Fermi velocity", "method": {"name": "r²SCAN", "program": "The DFT code and BoltzTraP2 26.3.1", "known_error": "In our tests on 28 metals, its plasma frequencies missed the measured ones by 13% in the median and were mostly too high, most of all in the magnets Fe and FeSn, at 1.7 and 2.6 times the measured."}, "notes": ["BoltzTraP2 interpolated the bands from 1800 irreducible k-points. The sums over the Fermi surface are at 300 K, without spin–orbit coupling. The plasma frequency is Drude's, unscreened. All electrons are taken to have one mean free path λ, which isn't calculated. Correlations that make electrons heavier are left out."], "structure": {"cell": {"a": 3.729, "c": 13.519}, "sites": [["Y", "2b", "1/3", "2/3", 0], ["Sc", "2b", "1/3", "2/3", 0.3157], ["C", "2a", 0, 0, 0.4036], ["Te", "2b", "1/3", "2/3", 0.6665]], "relaxed_in": "r²SCAN", "starting_structure": "a calculated one from the Open Quantum Materials Database"}, "values": {"plasma_frequency_eV": 2.03, "rms_fermi_velocity_1e5_m_per_s": 4.73, "resistivity_times_mean_free_path_1e-16_ohm_m2": 60.4, "lowest_plasma_frequency_eV": 1.37, "highest_plasma_frequency_eV": 2.29, "resistivity_times_mean_free_path_along_best_axis_1e-16_ohm_m2": 48.9, "resistivity_times_mean_free_path_along_worst_axis_1e-16_ohm_m2": 114}, "ground_state": {"method": "r²SCAN", "program": "dft", "energy_above_hull_meV_per_atom": 63, "magnetic_order": "none"}, "notes_on_the_results": {"notes": ["The plasma frequency is 2.29 eV in the ab plane and 1.37 along c, with a root mean square of 2.03. On their own k-mesh, these sums have 0.14 states per eV and atom at the Fermi level.", "The resistivity times λ is 48.9 × 10⁻¹⁶ Ω m² in the ab plane and 114 along c, with a harmonic mean of 60.4."]}, "run_times": {"this_property": ["r²SCAN single point with band energies, 2 runs (8 atoms, 363 k-points): 19 s (bands at 60 k-points) and 22 s (bands at 108 k-points) on 4 vCPUs.", "r²SCAN single point with band energies, 7 runs (8 atoms, 363 k-points): from 11 s (bands at 260 k-points) to 31 s (bands at 1,800 k-points) on 16 vCPUs, summing to 2.0 min.", "BoltzTraP2, band interpolation and Boltzmann transport, 5 runs (8 atoms, 6 bands): from 3 s (108 irreducible k-points) to 28 s (1,800 irreducible k-points) on 4 vCPUs (AMD EPYC), summing to 45 s.", "Together these used 37 vCPU-minutes."]}}